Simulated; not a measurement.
{"formula": "La8CoRuPd2", "space_group": "P2/m", "property": "Mössbauer parameters", "of": {"nucleus": "99Ru"}, "method": {"name": "r²SCAN", "program": "dft", "known_error": "In our tests its isomer shifts missed 11 measured ones by 0.06 mm/s on average, of a range of 1.9."}, "notes": ["The parameters are for atoms at rest. Velocities are for the γ ray of 89.4 keV. The coupling is eQVzz, for the excited level's tabulated quadrupole moment Q of +231 mb (Stone, IAEA, INDC(NDS)-0833, 2021).", "The isomer shift is against Ru metal, from the density at the nucleus by a straight line that is fitted to the measured shifts of 11 sites. Four of those are complex ions, which we calculated in salts of our own choice. We haven't compared this nucleus's calculated couplings with measured ones.", "The remaining notes are on the crystal's structure and ground state.", "r²SCAN puts the magnetic metals Cr, Fe and Co too low in energy beside many of their compounds, so one that has been made can seem unstable, most of all where that element is among its competing phases."], "caution": "The crystal's structure or ground state is in some doubt; see the notes after the results.", "structure": {"cell": {"a": 6.69, "b": 8.568, "c": 6.857, "beta": 92.91}, "sites": [["La", "2m", 0.3171, 0, 0.2353], ["La", "2n", 0.3386, 0.5, 0.2545], ["La", "4o", 0.1647, 0.2514, 0.7814], ["Co", "1a", 0, 0, 0], ["Ru", "1b", 0, 0.5, 0], ["Pd", "2l", 0.5, 0.2428, 0.5]], "relaxed_in": "r²SCAN", "starting_structure": "a calculated one from the Alexandria database"}, "values": {"sites": {"Ru": {"isomer_shift_mm_per_s": 0.47, "quadrupole_coupling_mm_per_s": -0.31, "Vzz_1e21_V_per_m2": -4.01, "asymmetry": 0.18, "Vzz_axis": "at 85° to its shortest bond (to La)"}}}, "ground_state": {"method": "r²SCAN", "program": "dft", "energy_above_hull_meV_per_atom": 93, "magnetic_order": "none"}, "notes_on_the_results": {"notes": ["By Löwdin's projections, Ru's d orbitals hold 7.56 electrons, and dxy + dx²−y² − (dxz + dyz)/2 − dz² is −0.03, with z along the axis of Vzz. These counts move charge from anions to cations, so they compare only between sites with like neighbours, and to about 0.03 electron. A positive imbalance makes Vzz more positive, but uneven p orbitals, which aren't counted, often outweigh it.", "The remaining notes are on the crystal's structure and ground state.", "Started from a learned potential's guess instead, DFT relaxes the crystal into another form, with space group P2/m and 31.44 Å³ per atom, which is 6 meV per atom lower, and which the energy above the hull doesn't count."]}, "run_times": {"this_property": ["r²SCAN single point with electric field gradients, 2 runs (12 atoms): 21 s (240 k-points) and 44 s (490 k-points) on 16 vCPUs (AMD EPYC).", "r²SCAN single point (12 atoms, 240 k-points): 29 s on 16 vCPUs (AMD EPYC).", "Together these used 25 vCPU-minutes."]}}